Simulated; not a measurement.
{"material": "amorphous Zn₇₄Mg₁₅Ge₁₁ oxide", "nominal_atomic_percent": {"Ge": 5.21, "Mg": 7.11, "O": 52.61, "Zn": 35.07}, "how_its_cells_were_made": "The learned potential PET-MAD-S 1.6 cooled 6 melts of about 99 atoms (starting temperature 2400 to 2600 K) at 52 to 56 K/ps, with its pressure corrected to DFT's, to 45% of their starting temperature, and then to 300 K in a few ps. VASP, in r²SCAN+rVV10 without spin, then relaxed each glass's atoms and volume at 0 K. Springs kept the hot anions from pairing. So fast a quench leaves more disorder than a real glass has, and the composition may really crystallise or unmix.", "cells": 6, "density": {"method": "The volume that VASP's r²SCAN+rVV10 gave after the learned potential's quench.", "known_error": "It was 4% from the measured density (root mean square) in 45 oxide glasses and dense films.", "g_per_cm3": 5.03}, "thermal_conductivity": {"method": "Calculated by the harmonic theory of Allen and Feldman, in r²SCAN+rVV10 without spin, by our plane-wave PAW DFT code. That relaxed each cell's atoms again at its volume, to 0.003 eV/Å, and found its force constants by perturbation theory, at 500 eV and Γ. They were interpolated to 4×4×4 wavevectors, with the long-ranged forces of the Born charges. A mode's diffusivity sums its couplings to the others by the heat flux, and we gave that sum's delta function a Gaussian's standard deviation of 1 to 1.1 meV, which is four spacings of the lower half of the modes. The modes have Bose–Einstein statistics, and the structure is frozen at every temperature. Anharmonicity, the long free paths of sound waves, any electrons' heat and a film's interfaces are left out.", "known_error": "It usually reads low, and it failed its check on films. For about 55 bulk oxide glasses at room temperature, it gave a median 0.8 of the measured value, and 0.65 to 1.1 for eight in ten. About a quarter of those were measured as diffusivities, which we multiplied by our own heat capacities. For 19 oxide and nitride films the median was 0.8 too, but that range was 0.5 to 1.6, and it predicted the changes between one laboratory's films no better than assuming none. In–Zn and In–Ga–Zn oxides read 0.45 to 0.75, and no oxide of Hf or Zr could be checked. Other temperatures are nearly unchecked, and the cold values can be much lower still, as Si₃N₄'s was at 100 K.", "numerical_tests": "In tests on three to fourteen oxide cells each, other k-points, a higher cutoff or HSE06 moved the value at 300 K by under 2%. Twice the atoms moved Al₂O₃'s by 2%, and SiO₂'s by −1 ± 8%. VASP's force constants, with our own sum, agreed within 3% in two cells.", "cautions": ["Some of these results are doubtful; see the notes after them."], "at_300_k_w_per_m_k": 0.751, "its_standard_error_over_the_cells": 0.02, "by_cell_at_300_k_w_per_m_k": {"1": 0.765, "2": 0.764, "3": 0.74, "4": 0.665, "5": 0.77, "6": 0.8}, "thermal_diffusivity_at_300_k_mm2_per_s": 0.282, "by_temperature_w_per_m_k": {"100 K": 0.447, "150 K": 0.574, "200 K": 0.657, "250 K": 0.713, "300 K": 0.751, "400 K": 0.796, "500 K": 0.821, "600 K": 0.835}, "notes_on_the_results": {"cautions": ["In cells 2 and 6, the Bragg reflections are near or over our limit for a glass, so there may be some crystalline order."]}}, "minimum_thermal_conductivity": {"method": "Cahill and Pohl's formula, for comparison, with the speeds of sound from Voigt's averages of VASP's r²SCAN+rVV10 elastic constants. For those a learned potential proposed how the ions follow a strain.", "known_error": "For about 75 oxides and nitrides, the value at 300 K was a median 1.0 times the measured one, and 0.7 to 1.6 for eight in ten. Such cells' Young's moduli average about a fifth under the measured ones, so the speeds are probably a tenth low.", "longitudinal_and_transverse_speeds_km_per_s": [5.36, 2.64], "at_300_k_w_per_m_k": 0.98, "at_high_temperature_w_per_m_k": 1.1}, "thermodynamics": {"method": "Our harmonic sums over the same r²SCAN+rVV10 modes of our DFT code, at constant volume.", "known_error": "They weren't checked against measurements. They leave out anharmonicity, expansion, the glass transition and the configurational entropy.", "heat_capacity_j_per_g_k": {"100 K": 0.24, "150 K": 0.346, "200 K": 0.427, "250 K": 0.486, "300 K": 0.529, "400 K": 0.582, "500 K": 0.612, "600 K": 0.63}, "vibrational_entropy_at_300_k_j_per_k_and_mole_of_atoms": 21.9, "zero_point_energy_mev_per_atom": 62.9}, "vibrations": {"method": "Our sums over the same harmonic r²SCAN+rVV10 modes and Allen–Feldman diffusivities of our DFT code, with the cells pooled. A participation ratio is 1 where all atoms share a mode's energy equally.", "known_error": "They weren't checked against measurements. In four cells of various glasses, VASP's wavenumbers agreed within about 5 cm⁻¹ (root mean square). So small a cell describes the lowest band poorly, and overstates a localised mode's participation ratio.", "columns": ["per cent of the modes", "their mean diffusivity in mm²/s", "per cent of the conductivity at 300 K", "their mean participation ratio at Γ", "per cent of the infrared intensity at Γ, by the Born charges of every cell"], "by_wavenumber_per_cm": {"0 to 50": [1.5, 0.942, 6.6, 0.18, 0.2], "50 to 100": [10.1, 0.43, 19.5, 0.31, 1.1], "100 to 150": [13.0, 0.374, 21.4, 0.34, 1.6], "150 to 200": [9.6, 0.341, 14.1, 0.38, 2.4], "200 to 250": [7.5, 0.282, 8.7, 0.39, 3.6], "250 to 300": [6.8, 0.211, 5.6, 0.34, 4.7], "300 to 350": [6.7, 0.169, 4.3, 0.3, 9.2], "350 to 400": [6.8, 0.177, 4.2, 0.27, 14.3], "400 to 450": [6.5, 0.183, 3.8, 0.27, 15.9], "450 to 500": [6.8, 0.197, 4.0, 0.24, 15.6], "500 to 550": [6.3, 0.186, 3.2, 0.21, 7.9], "550 to 600": [5.8, 0.16, 2.3, 0.17, 5.8], "600 to 650": [3.9, 0.121, 1.1, 0.12, 4.0], "650 to 700": [3.1, 0.074, 0.5, 0.08, 3.6], "700 to 750": [2.2, 0.101, 0.4, 0.06, 4.5], "750 to 800": [2.1, 0.066, 0.2, 0.04, 3.3], "800 to 850": [0.9, 0.041, 0.1, 0.03, 1.4], "850 to 900": [0.3, 0.025, 0.0, 0.02, 0.8]}}, "dielectric_response": {"method": "Perturbation theory in r²SCAN+rVV10 by our DFT code, on a shifted 2×2×2 mesh, with the ions' part from the harmonic modes at Γ. One soft mode can dominate that part in a cell, so these are medians over every cell.", "known_error": "These weren't themselves checked against measurements. In 356 oxide cells both constants were a median 2% above those of a method in VASP, whose static constant erred by about 25% against measured oxides. That one was 1.6 to 1.8 times too high for five of nine films with much La or Zr, and only 0.4 to 0.6 of the four highest measured constants, those of Nb₂O₅, SrTa₂O₆, LaLuO₃ and a bismuth borate.", "electronic_dielectric_constant": 3.8, "static_dielectric_constant": 11.2, "mean_born_charges_e": {"Ge": 3.19, "Mg": 2.03, "O": -1.96, "Zn": 2.06}}, "run_times": ["r²SCAN+rVV10 relaxation, perturbation theory with a field and Allen–Feldman sums in our DFT code, 6 runs (97 to 102 atoms): 528 to 695 s each on 16 vCPUs (AMD EPYC)."]}